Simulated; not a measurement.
{"fragment": "Ru(acac)2(CO)", "formula": "RuC11H14O5", "abbreviations": {"acac": "acetylacetonate, C5H7O2"}, "face": "Ru(10-11)", "about": "Part of a network of reactions for the thermal atomic layer deposition of Ru on itself. The slab was cut from the crystal at rev-vdW-DF2's lattice (a = 2.711, c = 4.276 Å), and is 6.5 Å thick, with its lowest 50% of atoms held. In rev-vdW-DF2 its surface energy is 10% above that of the lowest face that was tried, (0001). In rev-vdW-DF2's tests of this slab with Cl, CO and an adatom, a finer k-mesh than the energies' moved an energy of adsorption by up to 0.02 eV (1.0%), a wider cell (where the site was the same) by 0.008 eV (0.4%), and more held layers by 0.09 eV (4.8%), where the percentages are of those energies' mean size.", "method": "Plane-wave PAW DFT. rev-vdW-DF2 made the structures and vibrations, from starts that learned potentials proposed, and r²SCAN+rVV10, optB88-vdW and RPBE are single points on those structures. optB88-vdW is close kin to rev-vdW-DF2, so their agreement shows little, and RPBE has no dispersion, so it binds large fragments too weakly. A star marks what is adsorbed. Each fragment is alone in its cell on a clean face, where a film that grows is crowded and rough. Energies are electronic, with no zero-point energy unless they say so. The slab is Ru96, with its lowest 48 atoms held, in a cell of 1.59 nm² by 25 Å, with a dipole correction. Its k-mesh is 2×2 shifted for structures and 2×2 shifted for energies, which are extrapolated from a Gaussian smearing of 0.2 eV. Each energy had a search for lower electronic states. rev-vdW-DF2's also tested for a magnet, and the other methods have spin only where it found one. Free molecules and solids were relaxed in rev-vdW-DF2 too, in cells and meshes of their own, and each method has one cutoff for them and the slab. Atoms count as bonded within 1.22 times the sum of their covalent radii plus 0.1 Å, and hollows of different stacking aren't told apart. Wavenumbers are with the slab held still, so by the reduced mass the stretch of a bond to one of its atoms is too low, by up to about half where that atom is much the lighter.", "search": "The learned potential PET-MAD relaxed 112 starts, which were made by docking it at random sites. It then tried 96 changes to the lowest. Another learned potential relaxed 144 more starts. DFT relaxed 4 of the proposed structures.", "known_errors": ["Against 9 binding energies of H, O and small molecules on Ru, Rh and Ir, derived from measurements, the mean absolute error was 0.33 eV (29% of the mean size) in rev-vdW-DF2, 0.49 (43%) in r²SCAN+rVV10, 0.33 (29%) in optB88-vdW and 0.29 (25%) in RPBE. In rev-vdW-DF2, all of them were too strong. RPBE's error is mostly that of NH₃ and two alkanes, which it binds too weakly or not at all. In rev-vdW-DF2, 7 differences between them of over 0.2 eV (0.61 on average) were 25% off, and 100% had the right sign. So rev-vdW-DF2 missed our pass mark (0.2 eV and 25%, with differences under 50% off and 85% right in sign). Trends between faces are barely tested. No measured case had a halogen, a precursor or a large ligand, or was on Mo or a compound.", "In all 26 whole reactions that were checked against tabulated enthalpies (of metal halides, carbonyls and RuO₄), all four methods put the way from the gaseous precursor to the film too far uphill, by a mean 1.6 to 1.9 eV a molecule (47% to 57% of the mean size). Their spread doesn't show this error, and how it's shared among the steps is unknown.", "A random 75 early fragments were searched again, about three times as hard and from another seed. In rev-vdW-DF2 that found a state over 0.1 eV lower (3% of a mean formation energy) in 6 of them, by at most 0.8 eV. The larger ones among them had had about 50 to 65 starts on PET-MAD, where later ones have 112."], "first_starts_that_became_something_else_on_PET-MAD": {"Ru(acac)2* + CO*": 6, "Ru(CH3C(O)CC(CH3)O)(acac)(CO)* + H*": 4, "RuH(CH3C(O)CC(CH3)O)(acac)(CO)*": 3, "Ru(CH3C(O)CHC(O)C(CH3)O)(acac)*": 2, "others": 4}, "formation_energy_eV": {"reaction": "Ru(solid) + 11 CH4(g) + 5 H2O(g) → Ru(acac)2(CO)* + 20 H2(g)", "rev-vdW-DF2": 8.31, "r²SCAN+rVV10": 9.06, "optB88-vdW": 8.0, "RPBE": 14.14, "range": "6.14 eV, 62% of their mean size (1.06 eV without RPBE)", "signs": "agree"}, "in_rev-vdW-DF2": {"bonded": "Ru to 3 Ru; C to 1 Ru (×6); O to 2 Ru (×2); C to 2 Ru; H to 1 Ru; O to 1 Ru", "bonds_to_the_slab_Å": {"Ru1–Ru(s)": [2.47, 2.69, 2.96], "C6–Ru(s)": [2.1], "O7–Ru(s)": [2.19, 2.19], "C8–Ru(s)": [2.14], "C10–Ru(s)": [2.38, 2.53], "C11–Ru(s)": [2.53], "H14–Ru(s)": [1.96], "O15–Ru(s)": [2.14, 2.22], "C22–Ru(s)": [2.24], "C24–Ru(s)": [2.26], "O29–Ru(s)": [2.14], "C30–Ru(s)": [2.0]}, "own_bonds_Å": {"C2–C6": 1.5, "Ru1–O7": 2.2, "C6–O7": 1.42, "C6–C8": 1.49, "C8–C10": 1.45, "C10–C11": 1.51, "C11–H14": 1.15, "C10–O15": 1.38, "C16–C20": 1.5, "Ru1–O21": 2.05, "C20–O21": 1.27, "C20–C22": 1.44, "C22–C24": 1.44, "C24–C25": 1.51, "Ru1–O29": 2.04, "C24–O29": 1.38, "Ru1–C30": 2.0, "C30–O31": 1.2}, "bader_charge_e": -1.58, "bader_charges_e": {"Ru1": 0.83, "C2": 0.02, "C6": 0.35, "O7": -0.99, "C8": -0.12, "C10": 0.43, "C11": -0.03, "O15": -1.03, "C16": 0.01, "C20": 0.78, "O21": -1.1, "C22": -0.14, "C24": 0.43, "C25": 0.03, "O29": -1.0, "C30": 0.66, "O31": -1.11}, "work_function_eV": {"clean": 5.2, "with_it": 4.27}, "d_band_centre_of_the_bonded_atoms_when_clean_eV": -1.37, "largest_move_of_a_slab_atom_Å": 0.17, "wavenumbers_cm-1": "62 67 81 87 98 121 126 146 152 160 166 172 206 211 219 224 226 232 241 247 251 267 272 282 293 326 332 389 407 418 423 432 441 457 482 485 531 560 569 577 581 657 742 797 812 833 837 898 912 952 964 989 993 1001 1003 1007 1082 1101 1105 1180 1196 1203 1239 1308 1334 1345 1345 1347 1373 1381 1402 1407 1416 1421 1426 1427 1461 1509 1696 2409 2901 2903 2927 2931 2964 2973 2993 2997 3003 3023 3040 3040 3046", "poses_and_their_eV_above_it_on_the_structures_mesh": [["Ru to 3 Ru; C to 1 Ru (×6); O to 2 Ru (×2); C to 2 Ru; H to 1 Ru; O to 1 Ru", 0.0], ["Ru to 3 Ru; C to 1 Ru (×6); O to 1 Ru (×3); C to 2 Ru; O to 2 Ru", 0.01], ["Ru to 4 Ru; O to 1 Ru (×3); C to 1 Ru (×5); C to 2 Ru", 0.24]], "structure_Å": "Ru1 0.00 0.00 1.88; C2 -1.00 3.45 3.17; H3 -1.12 4.54 3.20; H4 -1.40 3.02 4.11; H5 0.07 3.21 3.11; C6 -1.77 2.91 2.00; O7 -1.55 1.54 1.68; C8 -3.22 3.23 1.86; H9 -3.88 2.50 2.35; C10 -3.78 4.56 1.73; C11 -5.05 4.86 2.50; H12 -4.81 5.61 3.27; H13 -5.48 3.96 2.96; H14 -5.91 5.39 1.94; O15 -2.97 5.65 1.52; C16 -2.64 -3.06 3.33; H17 -2.82 -4.03 2.83; H18 -3.51 -2.41 3.18; H19 -2.52 -3.23 4.41; C20 -1.40 -2.40 2.80; O21 -1.34 -1.13 2.93; C22 -0.32 -3.23 2.34; H23 -0.44 -4.28 2.61; C24 1.05 -2.80 2.17; C25 2.14 -3.63 2.80; H26 1.95 -4.71 2.67; H27 2.18 -3.41 3.88; H28 3.12 -3.40 2.36; O29 1.40 -1.47 2.14; C30 1.49 1.33 1.76; O31 2.11 1.81 2.66; Ru(s) -0.68 -0.86 -0.33; Ru(s) 1.14 1.26 -0.21; Ru(s) 1.97 -1.28 0.08; Ru(s) -0.91 2.91 0.09; Ru(s) -2.75 0.73 0.04; Ru(s) -3.56 3.26 -0.25; Ru(s) -5.62 5.00 0.04; Ru(s) -1.79 5.40 -0.24; Ru(s) -3.87 7.06 0.05; Ru(s) 0.18 -3.37 0.16"}, "doubts": ["Some of these results are doubtful; see the notes after them."], "notes_on_the_results": {"doubts": ["In DFT 1 of its 4 starts didn't stay whole, and the lowest of those became Ru(acac)2* + CO*, so this minimum may be a high and short-lived one, whose energy is no guide to how strongly the face binds it."]}, "run_times": ["a search for a fragment's poses with the learned potential PET-MAD (127 atoms): 1,408 s on 16 vCPUs (AMD EPYC).", "relaxations with a learned potential, and not DFT (127 atoms): 36 s on one shared H100.", "rev-vdW-DF2 relaxation of a slab, 5 runs (96 to 127 atoms): 107 to 768 s each on 16 vCPUs (AMD EPYC, Intel Xeon).", "rev-vdW-DF2 single point on a slab, with a search for lower electronic states, 4 runs (96 to 127 atoms): 45 to 829 s each on 16 vCPUs (AMD EPYC, Intel Xeon).", "r²SCAN+rVV10 single point on a slab, with a search for lower electronic states, 2 runs (96 to 127 atoms): 318 to 422 s each on 16 vCPUs (AMD EPYC, Intel Xeon).", "optB88-vdW single point on a slab, with a search for lower electronic states, 2 runs (96 to 127 atoms): 58 to 88 s each on 16 vCPUs (AMD EPYC).", "RPBE single point on a slab, with a search for lower electronic states, 2 runs (96 to 127 atoms): 39 to 115 s each on 16 vCPUs (AMD EPYC, Intel Xeon).", "rev-vdW-DF2 force constants of an adsorbate by finite differences in the DFT code, 6 runs (127 atoms): 1,213 to 2,193 s each on 16 vCPUs (AMD EPYC, Intel Xeon)."]}